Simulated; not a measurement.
{"formula": "Fe2ScSnO6", "space_group": "P1", "property": "dielectric response", "method": {"name": "r²SCAN+U (U = 2.5 eV on Fe) finite displacements for the vibrations and the Born charges, by forces and Berry phases, and HSE06 perturbation theory for the electronic permittivity, at 0 K, in its magnetic order", "program": "dft", "known_error": "In our tests of this method on magnetic insulators in which HSE06 gave a value, most of them with a U, the electronic permittivity was typically 5% from the measured one (12 crystals, whose mean errors reached 10%), and the static one typically 7% (15, many measured at room temperature, whose mean errors reached 21%)."}, "notes": ["Perturbation theory here doesn't take r²SCAN with spin, so the electronic permittivity is HSE06's, on the same structure.", "The indices and the reflectance, at normal incidence, hold well below the gap and above the vibrations, and the polarisability is by Clausius and Mossotti's relation. A single permittivity is a mean over directions, and the single index and the reflectance follow from the mean electronic permittivity. The principal indices are listed lowest first, and the birefringence is their spread.", "Tensors have x along a and y in the plane of a and b, and a Born tensor is that of the atom at its site's listed position, with a row for each direction of the field. An element's sites are numbered in the structure's order.", "The listed frequencies are harmonic, at Γ and transverse, with each degenerate set given once. Stability away from Γ wasn't calculated.", "The static permittivity is for a cell that keeps its shape, so it leaves out any part from a piezoelectric strain.", "The values leave out spin–orbit coupling.", "The remaining notes are on the crystal's structure and ground state.", "In our tests on oxides, the gap in r²SCAN with a U missed measured ones by 0.5 eV on average, and was about as often too wide as too narrow.", "r²SCAN+U can choose the wrong magnetic order, or give one to a crystal that really has none."], "caution": "Some of these results are doubtful; see the notes after them.", "structure": {"cell": {"a": 5.236, "b": 5.253, "c": 5.597, "alpha": 117.18, "beta": 90.78, "gamma": 119.86}, "sites": [["Fe", "1a", 0, 0, 0], ["Fe", "1a", 0.4889, 0.9829, 0.4843], ["Sc", "1a", 0.2787, 0.5619, 0.8598], ["Sn", "1a", 0.7847, 0.5761, 0.3728], ["O", "1a", 0.0842, 0.4936, 0.1807], ["O", "1a", 0.1957, 0.0732, 0.6611], ["O", "1a", 0.3928, 0.0835, 0.1739], ["O", "1a", 0.5892, 0.7855, 0.6717], ["O", "1a", 0.675, 0.7722, 0.1816], ["O", "1a", 0.8696, 0.4536, 0.6613]], "relaxed_in": "r²SCAN+U (U = 2.5 eV on Fe)", "starting_structure": "a calculated one from the Alexandria database"}, "values": {"static_permittivity": 15.8, "electronic_permittivity": 4.59, "ionic_permittivity": 11.2, "refractive_index": 2.14, "principal_refractive_indices": [2.099, 2.159, 2.166], "birefringence": 0.067, "reflectance_below_the_gap": 0.132, "electronic_polarisability_Å3_per_formula_unit": 14.7, "static_permittivity_tensor": [[15.4, 0.4, -0.1], [0.4, 14.9, 0.1], [-0.1, 0.1, 17.0]], "electronic_permittivity_tensor": [[4.69, 0, -0.02], [0, 4.66, 0.01], [-0.02, 0.01, 4.41]], "born_charges_e": [{"site": "Fe1", "mean": 2.32, "tensor": [[2.54, 0.09, 0.17], [-0.05, 2.1, 0.02], [0.19, -0.01, 2.33]]}, {"site": "Fe2", "mean": 3.58, "tensor": [[3.78, -0.03, 0.01], [0.04, 3.71, 0.04], [-0.04, 0.03, 3.25]]}, {"site": "Sc", "mean": 4.11, "tensor": [[4.07, 0.01, 0], [0.02, 4.01, 0.01], [0.04, 0, 4.26]]}, {"site": "Sn", "mean": 4.21, "tensor": [[4.38, -0.14, 0.01], [0.14, 4.43, -0.01], [0, 0.01, 3.83]]}, {"site": "O1", "mean": -2.31, "tensor": [[-2.33, -0.4, 0.35], [-0.37, -2.29, -0.24], [0.44, -0.17, -2.32]]}, {"site": "O2", "mean": -2.4, "tensor": [[-2.67, 0.06, 0.55], [-0.06, -2.3, -0.43], [0.74, -0.57, -2.22]]}, {"site": "O3", "mean": -2.35, "tensor": [[-2.16, 0.16, -0.39], [0.2, -2.6, -0.27], [-0.45, -0.25, -2.28]]}, {"site": "O4", "mean": -2.41, "tensor": [[-2.49, 0.12, 0.03], [0.06, -2.48, 0.64], [0.05, 0.85, -2.26]]}, {"site": "O5", "mean": -2.35, "tensor": [[-2.67, 0.16, -0.08], [0.11, -2.0, 0.47], [-0.11, 0.47, -2.38]]}, {"site": "O6", "mean": -2.41, "tensor": [[-2.46, -0.02, -0.63], [-0.09, -2.57, -0.23], [-0.86, -0.37, -2.2]]}], "infrared_active_frequencies_cm-1": [157, 194, 203, 207, 235, 240, 257, 268, 278, 285, 296, 319, 334, 347, 369, 381, 399, 432, 448, 454, 500, 502, 529, 566, 601, 605, 666], "permittivity_that_each_adds": [0.02, 0.05, 0.12, 0.18, 0.24, 0.14, 0.47, 0.6, 2.7, 0.47, 0.27, 0.77, 0.8, 0.08, 1.2, 0.11, 0.78, 0.52, 0.59, 0.41, 0.18, 0.11, 0.22, 0.05, 0.06, 0.04, 0.0], "other_optical_frequencies_cm-1": [], "highest_polar_longitudinal_frequency_cm-1": 701}, "ground_state": {"method": "r²SCAN+U", "program": "dft", "energy_above_hull_meV_per_atom": 30, "magnetic_order": "ferrimagnetic"}, "notes_on_the_results": {"notes": ["Of the 11.2 that the ions add to the mean permittivity, 2.70 comes from the vibration at 278 cm⁻¹ (kinetic energy 67% O and 26% Sc) and 1.20 from that at 369 cm⁻¹ (81% O and 12% Fe). The lowest vibration that adds 0.1 or more is at 203 cm⁻¹ (63% Fe and 24% Sn), and adds 0.12. The polar vibrations' mean frequency, weighted by what each adds and taken over inverse squares, is 313 cm⁻¹.", "The lowest optical vibration's kinetic energy is 60% Fe, 19% Sn and 15% Sc, and the highest one's 100% O.", "Where the gap without exact exchange is narrow or closed, as it is here, HSE06's electronic permittivity can be far off.", "For comparison, the crystal was relaxed again and calculated wholly in PBEsol, with a U of 3.5 eV on Fe. Its volume there is 0.7% smaller. Its gap on the k-mesh is then 1.04 eV. That gives a mean electronic permittivity of 5.85 and a static one of 18.0, with the lowest vibration at 152 cm⁻¹. That relaxation, and any run in PBEsol with phonons or Berry phases, count in this record's times, but not in its values.", "The remaining notes are on the crystal's structure and ground state.", "The lowest calculated mixture of competing phases rests on the fitted energy of Fe, with which that metal's compounds are usually off by 0.1 eV for each of its atoms, and seldom by over 0.3. Alloys and other metal-rich compounds of Fe are left out in r²SCAN+U, and one of them might lower the mixture."]}, "run_times": {"this_property": ["r²SCAN+U finite-difference Γ-point phonons with their ground state (10 atoms, 5×5×5 k-mesh, spin-polarised): 15 min on 16 vCPUs (Intel Xeon).", "r²SCAN+U single point with Berry-phase polarisation, 61 runs (10 atoms, 6×6×6 k-mesh, spin-polarised): 27 to 76 s each on 16 vCPUs (Intel Xeon), summing to 39 min.", "HSE06 single point (10 atoms, 48 k-points, spin-polarised): 5.9 min on 16 vCPUs (Intel Xeon).", "HSE06 DFPT permittivity and Born charges with their ground state (10 atoms, 48 k-points, further k-points of its own for the field's response, spin-polarised): 7.6 min on 16 vCPUs (Intel Xeon).", "PBEsol+U single point, 4 runs (10 atoms, spin-polarised): from 10 s (48 k-points, light settings) to 27 s (100 k-points) on 4 vCPUs (Intel Xeon), summing to 73 s.", "PBEsol+U search for the lowest filling of the orbitals, 2 runs (10 atoms, 3×3×3 k-mesh, spin-polarised, light settings): 10 to 44 s each on 4 vCPUs (Intel Xeon).", "PBEsol+U relaxation, 2 runs (10 atoms, spin-polarised): 34 s (7×7×7 k-mesh, 2 steps) and 36 s (100 k-points, 8 steps) on 16 vCPUs (Intel Xeon).", "PBEsol+U single point with band energies, 3 runs (10 atoms, 7×7×7 k-mesh, spin-polarised): from 24 s (bands at 45 k-points) to 49 s (bands at 261 k-points) on 16 vCPUs (Intel Xeon), summing to 2.0 min.", "PBEsol+U DFPT Γ-point phonons, permittivity and Born charges with their ground state (10 atoms, 5×5×5 k-mesh, 6×6×6 k-mesh for the field's response in a reduced basis, 640-point k-mesh for the sum of the electric susceptibility, spin-polarised): 14 min on 16 vCPUs (Intel Xeon).", "Together these used 23 vCPU-hours."]}}